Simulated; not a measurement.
{"formula": "CaCuAsO4", "space_group": "Imma", "property": "band gap", "method": {"name": "HSE06, without phonons or spin–orbit coupling, but for the values that name the coupling", "program": "dft", "known_error": "In our tests on 80 compounds of Cu or Ag, HSE06 missed the measured gap by 0.35 eV on average, and was usually too narrow."}, "notes": ["The remaining notes are on the crystal's structure and ground state.", "r²SCAN binds monovalent Cu in oxides too weakly against divalent Cu and the metal, by about 0.1 eV for each Cu atom in our test against measurement. So it makes Cu₂O unstable against CuO and Cu, though the real one is stable."], "values": {"band_gap_eV": 2.99, "gap_type": "direct", "valence_top_at": "Γ", "conduction_bottom_at": "Γ", "least_direct_gap_eV": 2.99, "band_gap_with_spin_orbit_eV": 2.99}, "structure": {"cell": {"a": 5.829, "b": 7.667, "c": 8.002}, "sites": [["Ca", "4a", 0, 0, 0], ["Cu", "4c", 0.25, 0.25, 0.25], ["As", "4e", 0, 0.25, 0.6052], ["O", "8h", 0, 0.0644, 0.713], ["O", "8i", 0.2453, 0.25, 0.4807]], "relaxed_in": "r²SCAN", "starting_structure": "a calculated one from the Alexandria database"}, "ground_state": {"method": "r²SCAN", "program": "dft", "energy_above_hull_meV_per_atom": 87, "band_gap_eV": 1.81, "magnetic_order": "none"}, "notes_on_the_results": {"notes": ["Spin–orbit coupling doesn't change the gap in r²SCAN on this structure, and so is taken not to change HSE06's."]}, "run_times": {"this_property": ["HSE06 single point with band energies (14 atoms, 45 k-points, bands at 2 k-points): 19 s on 16 vCPUs (AMD EPYC).", "r²SCAN+SOC single point with band energies (14 atoms, 45 k-points, with a search for the band edges over many further k-points): 15 s on 16 vCPUs (AMD EPYC).", "Together these used 9.1 vCPU-minutes.", "Of these, the runs added for a study of the band edges with spin–orbit coupling (methods run: r²SCAN+SOC) used 4.0 vCPU-minutes.", "A calculation may also rest on runs that weren't added for it."]}}